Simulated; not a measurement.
{"formula": "Y3Ir2PdIn2Sn", "space_group": "Amm2", "property": "surface energy and work function", "of": {"face": "(1 3 1)", "terminations": ["0.5 Pd (out of PdIn), with 2 Ir at 1.33 Å beneath it as cut", "Pd0.5In (out of PdIn), with Y at 0.44 Å beneath it as cut"]}, "method": {"name": "r²SCAN on a slab", "program": "dft", "known_error": "In our r²SCAN tests, work functions were 0.2 eV too low on average and up to 0.7 (37 faces of 16 crystals), and five elements' mean surface energies within 21% of measurement; compounds' are untested."}, "notes": ["The surface stress is rough: in our test on one face of a metal, it went from 0.8 to 1.9 N/m with the mesh and the thickness.", "The cut shares one plane's atoms unevenly between the two sides, and a face that ends in a whole plane can have very different values.", "The slab's two sides differ, so its energy and stress are their means, and any pair of numbers is in the order of the terminations.", "The slab is bare and stoichiometric. A learned potential (PET-OMat) chose its cut and starting positions, from which r²SCAN relaxed it, with its middle held. A reconstruction may have been missed, and no other thickness was tried.", "The values leave out spin–orbit coupling."], "structure": {"cell": {"a": 3.872, "b": 13.085, "c": 7.558}, "sites": [["Y", "2a", 0, 0, 0], ["Y", "4d", 0, 0.206, 0.3831], ["Ir", "4e", 0.5, 0.1646, 0.0916], ["Pd", "2a", 0, 0, 0.585], ["In", "4e", 0.5, 0.1303, 0.719], ["Sn", "2b", 0.5, 0, 0.3298]], "relaxed_in": "r²SCAN", "starting_structure": "a calculated one from the Open Quantum Materials Database", "slab": {"atoms": 72, "thickness_A": 10.8, "surface_cell": {"a": 8.49, "b": 16.98, "gamma": 100.8}}}, "values": {"mean_surface_energy_J_per_m2": 1.23, "work_function_eV": [3.84, 3.92], "mean_tensile_surface_stress_averaged_over_directions_N_per_m": 1.1, "outer_atoms_move_out_from_slab_middle_A": [{"Pd": -0.2}, {"In": {"least": -0.12, "greatest": -0.01}, "Pd": -0.17}]}, "ground_state": {"method": "r²SCAN", "program": "dft", "energy_above_hull_meV_per_atom": 8, "magnetic_order": "none"}, "notes_on_the_results": {"notes": ["The cut breaks 8.5 Y–In (3.14 to 3.34 Å), 8.5 Y–Ir (2.98 to 3.02 Å), 4.2 Pd–In (2.77 Å), 4.2 Y–Sn (3.16 to 3.34 Å), 2.1 Y–Pd (3.10 to 3.14 Å), 1.4 In–In (3.41 Å), 1.4 In–Sn (3.40 Å), 1.4 Ir–In (2.85 Å), 1.4 Ir–Sn (2.81 Å) and 1.4 Pd–Sn (2.73 Å) bonds per nm², for the two new faces together.", "Another cut of this face gives 1.16 J/m², as the mean of its two sides."]}, "run_times": {"this_property": ["The learned potential PET-OMat, first guess at the structure, which DFT may not use (9 atoms): 10 s on 4 vCPUs (AMD EPYC).", "The learned potential PET-OMat, screening and relaxations of candidate slabs, 3 runs (at most 112 atoms): from 52 s (1 face) to 2.6 min (12 faces) on 16 vCPUs, summing to 4.5 min.", "r²SCAN relaxation in a fixed cell, 7 runs (cell with vacuum, 5 steps): from 20 s (18 atoms, 50 k-points) to 4.7 min (72 atoms, 15 k-points) on 16 vCPUs, summing to 11 min.", "r²SCAN single point, 12 runs: from 21 s (9 atoms, 1,120 k-points) to 5.5 min (72 atoms, 28 k-points, cell with vacuum) on 16 vCPUs, summing to 16 min.", "Together these used 8.3 vCPU-hours.", "These runs were for 7 cuts of its faces together."]}}